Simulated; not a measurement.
{"formula": "Cu2Ge2As3P", "space_group": "C2", "property": "relaxed structure and formation energy", "method": {"name": "r²SCAN", "program": "dft", "known_error": "On compounds other than oxides and halides in our tests, it missed measured formation enthalpies by 0.06 eV per atom and volumes by 1.6% on average. Its competing phases and elements may have used any of our builds. Put on one zero, their energies agreed within 0.13 meV per atom in nine of ten, but about one magnetic run in fifty ended in another state."}, "notes": ["A learned potential took the relaxation's first steps, and DFT finished it. No distortion of lower symmetry was looked for, except any that an order of spins or orbitals brings, so the crystal may be unstable against one.", "The hull is built from a list of measured and predicted phases of these elements, in the same method. Most of those were relaxed by a learned potential and then loosely by DFT, which in a few left the potential's cell as it was.", "In our tests the cohesive energies of 22 transition metals missed by 0.4 eV per atom on average, and a compound carries its elements' errors in proportion.", "The states at the Fermi level are averaged over about 0.1 eV.", "A label such as As1 counts that element's sites, in the structure's order.", "Our list of phases has no other structure of this formula, so none was compared."], "values": {"formation_energy_eV_per_atom": -0.035, "energy_above_hull_meV_per_atom": 50, "cohesive_energy_eV_per_atom": 3.48, "band_gap_eV": 0.0, "states_at_fermi_level_per_eV_per_atom": 0.5, "unenhanced_sommerfeld_coefficient_mJ_per_K2_per_mol_of_atoms": 1.18, "density_g_per_cm3": 5.34, "volume_Å3_per_atom": 20.53, "magnetic_order": "none", "dimensions_of_bonding": 3, "is_polar": true, "nearest_neighbours_Å": {"Cu–P": 2.24, "Cu–As": 2.35, "Ge–P": 2.35}, "neighbours": {"Cu": "1 P at 2.24 Å and 3 As at 2.35 Å [CuPAs₃ tetrahedron, angles 105 to 115°]", "Ge": "1 P at 2.35 Å and 3 As at 2.45 Å [GePAs₃ tetrahedron]", "As1": "2 Cu at 2.35 Å and 2 Ge at 2.45 Å", "As2": "2 Cu at 2.35 Å and 2 Ge at 2.45 Å", "P": "2 Cu at 2.24 Å and 2 Ge at 2.35 Å"}, "shortest_distances_of_other_pairs_Å": {"Cu–Cu": 3.65, "Ge–Ge": 3.76, "Cu–Ge": 3.76}, "lowest_mixture_of_other_formulas": [{"formula": "CuGe2As3", "space_group": "Cc", "share_of_atoms": 0.417, "formation_energy_eV_per_atom": -0.064, "structure_is_from": "Alexandria"}, {"formula": "GeAs2", "space_group": "Pbam", "share_of_atoms": 0.25, "formation_energy_eV_per_atom": -0.064, "structure_is_from": "the Materials Project"}, {"formula": "Cu2P", "space_group": "Fm-3m", "share_of_atoms": 0.25, "formation_energy_eV_per_atom": -0.123, "structure_is_from": "Alexandria"}, {"formula": "CuGe2P3", "space_group": "Cc", "share_of_atoms": 0.083, "formation_energy_eV_per_atom": -0.142, "structure_is_from": "Alexandria"}], "energy_above_that_mixture_meV_per_atom": 50}, "structure": {"cell": {"a": 12.046, "b": 5.58, "c": 5.442, "beta": 116.08}, "sites": [["Cu", "4c", 0.1178, 0, 0.8553], ["Ge", "4c", 0.124, 0.5168, 0.3791], ["As", "2a", 0, 0.2488, 0], ["As", "4c", 0.2498, 0.2645, 0.7722], ["P", "2b", 0, 0.7688, 0.5]], "relaxed_in": "r²SCAN", "before_relaxation": {"source": "a calculated one from the Open Quantum Materials Database", "space_group": "C2", "cell": {"a": 12.187, "b": 5.599, "c": 5.56, "beta": 116.3}, "sites": [["Cu", "4c", 0.1188, 0, 0.8569], ["Ge", "4c", 0.1226, 0.5187, 0.3796], ["As", "2a", 0, 0.2472, 0], ["As", "4c", 0.2498, 0.2648, 0.7705], ["P", "2b", 0, 0.7746, 0.5]]}}, "notes_on_the_results": {"notes": ["Through its 3 As and 1 P, Cu shares corners with 4 Cu (Cu–P/As–Cu 108 to 116°) and 8 Ge. Through its 3 As and 1 P, Ge shares corners with 8 Cu and 4 Ge (Ge–P/As–Ge 105 to 106°).", "The formation energy is relative to fcc Cu, diamond Ge, black As (not its usual form) and black P (measured enthalpies usually start from red P or else from white P, which lies higher).", "No lower state came from starting with parallel or opposed spins."]}, "run_times": {"relaxation_and_ground_state": ["The learned potential PET-MAD, first guess at the structure, which DFT may not use (8 atoms): 12 s on 4 vCPUs (AMD EPYC).", "r²SCAN single point, 5 runs (8 atoms): from 13 s (60 k-points, spin-polarised) to 25 s (200 k-points, spin-polarised, light settings) on 4 vCPUs (AMD EPYC), summing to 92 s.", "r²SCAN single point, 6 runs: from 10 s (16 atoms, 100 k-points, spin-polarised, light settings) to 18 s (16 atoms, 120 k-points, spin-polarised, light settings) on 16 vCPUs, summing to 88 s.", "r²SCAN relaxation (8 atoms, 245 k-points, 5 steps): 16 s on 16 vCPUs (AMD EPYC).", "r²SCAN single point with band energies (8 atoms, 245 k-points, bands at 374 k-points): 21 s on 16 vCPUs (AMD EPYC).", "Together these used 40 vCPU-minutes."]}}